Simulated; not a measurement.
{"formula": "Na8Sb2S", "space_group": "C2/m", "property": "Mössbauer parameters", "of": {"nucleus": "121Sb"}, "method": {"name": "r²SCAN+rVV10", "program": "dft", "known_error": "In our tests its isomer shifts missed 16 measured ones by 0.5 mm/s on average, and its quadrupole couplings missed 83 measured ones of various elements, three of them Sb's, by 10% in the median."}, "notes": ["The parameters are for atoms at rest. Velocities are for the γ ray of 37.13 keV. The coupling is eQVzz, for the ground level's tabulated quadrupole moment Q of −543 mb (Stone, IAEA, INDC(NDS)-0833, 2021).", "The isomer shift is against InSb, from the density at the nucleus by a straight line that is fitted to the measured shifts of 16 sites. In our tests that line put InSb itself at +0.47 mm/s, and not at zero. How well it ranks similar crystals hasn't been tested.", "Spin–orbit coupling is left out, which can move the gradients at and beside Sb. In our tests it moved some heavy elements' by next to nothing, and Bi's in Bi₂Se₃ by over half.", "The remaining notes are on the crystal's structure and ground state.", "Without spin–orbit coupling, a narrow gap in r²SCAN+rVV10 of a compound of Sb, Te, Hg or Tl can be too wide as well as too narrow."], "values": {"sites": {"Sb": {"isomer_shift_mm_per_s": 1.28, "quadrupole_coupling_mm_per_s": 2.78, "Vzz_1e21_V_per_m2": -6.35, "asymmetry": 0.31, "Vzz_axis": "along b"}}}, "structure": {"cell": {"a": 17.737, "b": 5.19, "c": 6.743, "beta": 112.06}, "sites": [["Na", "4i", 0.1058, 0, 0.4105], ["Na", "4i", 0.1489, 0, 0.9365], ["Na", "4i", 0.2842, 0, 0.7306], ["Na", "4i", 0.4933, 0, 0.2333], ["Sb", "4i", 0.3331, 0, 0.3228], ["S", "2a", 0, 0, 0]], "relaxed_in": "r²SCAN+rVV10", "starting_structure": "a calculated one from the Alexandria database"}, "ground_state": {"method": "r²SCAN+rVV10", "program": "dft", "energy_above_hull_meV_per_atom": 40, "magnetic_order": "none"}, "notes_on_the_results": {"notes": ["By Löwdin's projections, Sb's valence shell holds 1.73 s and 4.78 p electrons, of which the p orbital along the axis of Vzz holds 1.62 electrons, and the two across it 1.58 each on average. These counts move charge from anions to cations, so they compare only between sites with like neighbours, and to about 0.03 electron. In our tests an imbalance of under 0.2 electron followed the gradient poorly. In a few test crystals an s electron was worth about −19 mm/s of shift, and a p electron +1."]}, "run_times": {"this_property": ["r²SCAN+rVV10 single point with electric field gradients (11 atoms, 144 k-points): 9 s on 16 vCPUs (Intel Xeon).", "r²SCAN+rVV10 single point (11 atoms, 144 k-points): 13 s on 16 vCPUs (Intel Xeon).", "Together these used 5.9 vCPU-minutes."]}}